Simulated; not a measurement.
{"material": "amorphous SiO₂/largely crystalline HfO₂ with an oxide layer of 50% In and 50% La, at 10.9×10¹⁴ cations/cm²", "family": "thinner and thicker dipole layers between amorphous silica and largely crystalline hafnia", "design": {"dopant": "In", "codopant": "La", "share": 50, "cations": 12}, "added_cations_1e14_per_cm2": {"In": 5.44, "La": 5.44}, "method": "Learned potentials made this structure. NEP89 quenched the two films, and PET-MAD relaxed them, and then, with every mass set to 25 u, melted the middle of the stack at 5000 K, held it at 3200 K for 4.5 ps, cooled it to 1400 K in 9 ps and then to 100 K, and relaxed it. r²SCAN at 500 eV (PAW, Γ point, dipole correction) then relaxed it for up to 12 steps, towards 0.12 eV/Å. Atoms tagged 0 stayed where the potentials put them, and those tagged 2 moved as one body. The undoped stacks' and crystalline oxides' values were calculated beforehand in the DFT code, with the same PAW files. A threshold shift is the vacuum step of a blank, which is the same stack with a layer of HfO₂, less this stack's. The blank's layer has as many cations as this one. What HSE06 adds to the blank is taken from a blank with eight. No cell was tested for whether bonds still join the silica to the hafnia.", "check_against_measurements": "At this dose the method failed its check. With La, Al and Y, mean shifts from the blank were 0.37 V off, where predicting no shift gives 0.29, though the three came out in the measured order. From the stack with no layer, which wasn't the check's zero, they were 0.20 V off. The measured values were interpolated or scaled from other doses, and the other elements and quantities are unchecked at this one. No measured shift was compared for In. Measured with La alone, in other stacks: −55 mV for each 10¹⁴/cm² (Suarez-Segovia et al., IEEE Electron Device Letters), and −0.35 V from a cap of unknown dose (Sato et al., VLSI Symposium 2008).", "limits": "There is no silicon channel, gate metal or fixed charge, and the layer was put at the interface by hand. The potentials have no explicit long-range electrostatics. PET-MAD's energies favour large dipoles more than r²SCAN's do, so it probably exaggerates differences between layers. The slab's free faces can set its gap. The melt's height is fixed by an assumed volume for each oxide, which the added thickness mostly repeats.", "note": "This is one small glass. Its step scatters from glass to glass by 0.6 to 1.2 V, depending on the layer, so only the mean of many is a prediction. A state's shares are as the DFT code divides it among the atoms, and another division would give other shares.", "zero_of_the_shifts": "The blank only adds HfO₂ to HfO₂, which should shift nothing, yet its vacuum step lies 0.41 ± 0.05 V from that of the stack with no layer, for an unknown cause. So the zero of these shifts is unsure by about that much, and those from the blank were mostly more negative than the measured ones.", "threshold_shift_of_all_cells_V": {"mean": -0.712, "standard_error": 0.066, "cells": 126, "mean_from_the_stack_with_no_layer": -0.309}, "r2SCAN": {"vacuum_step_hafnia_less_silica_eV": -0.91, "slab_gap_eV": 2.736, "highest_filled_state_shares": {"O": 0.93, "Si": 0.0, "Hf": 0.05, "In": 0.01, "La": 0.01}, "lowest_empty_state_shares": {"O": 0.55, "Si": 0.07, "Hf": 0.01, "In": 0.36, "La": 0.01}, "threshold_shift_V": -0.845, "largest_force_left_eV_per_angstrom": 0.073, "dopants": {"In": {"effective_coordination_number": 4.61, "oxygen_bond_angstrom": 2.131, "share_of_its_oxygens_on_Si": 0.48, "share_of_its_oxygens_on_Hf": 0.43}, "La": {"effective_coordination_number": 5.59, "oxygen_bond_angstrom": 2.43, "share_of_its_oxygens_on_Si": 0.15, "share_of_its_oxygens_on_Hf": 0.85}}, "Si_O_Si_bridges": 41, "oxygens_on_one_Si": 14, "O_O_bonds": 0}, "structure_from_the_learned_potentials": {"cell_angstrom": [10.5, 10.5, 31.0], "elements": "O O O O O O O O O Si O O Si Si O Si Si Si O O O O O O O Si O O O O O Si O O O O O O O O O O Si Si Si O Si O O O Si O O O Si Si O O Si Si Si O Si O Si Si O O Si O Si Si O Hf O O Hf Hf Hf O O Hf Hf O O O O Hf O O O O Hf Hf Hf Hf Hf O O O O Hf Hf O O O Hf O Hf O O O Hf Hf O O Hf O O Hf O Hf O O O Hf Hf O O O O O O Hf O O O O O O O O O O In O O O La In O O In O La O O La La O O O O La O O O O In In O In La O", "tags": "011011101101010001010010001001110010000111001101111111010001000001001111211122121221111211221111112221122222122211212222221212211111221222121111111111111111111111111111111111", "positions_angstrom": [[2.528, 2.356, 7.959], [3.219, 4.447, 17.285], [9.266, 10.482, 10.872], [9.384, 2.866, 5.686], [0.44, 1.036, 12.553], [0.9, 6.237, 11.447], [2.258, 8.198, 13.744], [5.701, 1.542, 8.344], [0.559, 3.636, 12.732], [2.444, 8.588, 9.715], [9.777, 0.232, 5.956], [2.776, 8.054, 11.205], [1.121, 2.605, 8.733], [6.921, 4.716, 15.891], [4.651, 5.591, 5.416], [5.046, 5.304, 8.571], [5.757, 1.38, 6.731], [10.014, 9.426, 9.905], [10.267, 6.33, 7.772], [5.188, 1.652, 13.45], [6.161, 8.542, 8.074], [0.676, 4.146, 8.576], [7.302, 8.031, 13.135], [8.3, 8.687, 6.404], [2.06, 7.514, 8.557], [2.782, 2.344, 6.34], [4.842, 1.659, 10.813], [6.246, 7.569, 5.631], [6.214, 5.723, 7.539], [9.609, 7.926, 10.474], [1.149, 9.579, 9.86], [9.883, 6.451, 11.087], [2.756, 3.814, 5.652], [6.211, 10.37, 6.257], [8.908, 10.09, 13.478], [10.495, 1.789, 7.892], [9.468, 9.701, 8.41], [2.093, 6.323, 6.247], [4.251, 1.66, 6.118], [3.911, 9.162, 9.253], [1.147, 2.311, 10.327], [6.082, 8.392, 10.761], [6.706, 8.83, 6.577], [8.045, 3.649, 6.273], [3.33, 8.658, 12.617], [1.455, 0.472, 16.579], [3.29, 5.213, 6.235], [8.929, 5.891, 12.298], [8.526, 2.05, 12.595], [4.789, 6.658, 9.41], [4.153, 1.306, 12.264], [5.328, 4.023, 9.514], [5.727, 3.628, 15.681], [6.143, 6.15, 15.67], [1.117, 7.121, 7.286], [9.358, 0.676, 12.335], [1.428, 1.684, 5.692], [7.371, 4.934, 5.444], [9.78, 4.975, 8.538], [1.242, 2.368, 11.983], [6.162, 5.963, 5.933], [6.855, 2.518, 6.296], [9.676, 9.382, 6.84], [8.59, 4.231, 7.712], [10.389, 1.69, 6.26], [5.252, 8.224, 9.361], [3.717, 4.89, 7.765], [0.492, 8.458, 6.594], [7.811, 9.171, 14.243], [9.194, 5.35, 10.003], [5.774, 2.428, 9.724], [6.084, 7.496, 12.14], [3.547, 9.05, 25.584], [6.12, 1.53, 15.202], [7.177, 0.26, 21.858], [5.245, 0.106, 19.849], [1.798, 2.649, 25.153], [1.799, 7.898, 25.151], [0.03, 4.189, 19.465], [7.05, 6.609, 25.52], [8.065, 1.882, 15.582], [3.547, 5.234, 24.053], [5.298, 7.898, 25.152], [8.604, 8.204, 15.326], [0.06, 2.744, 21.1], [4.936, 0.777, 16.568], [6.998, 5.455, 21.987], [0.052, 10.485, 24.053], [0.039, 0.154, 21.864], [0.072, 5.592, 17.88], [0.046, 3.8, 25.577], [5.297, 9.365, 23.764], [1.713, 1.512, 21.411], [6.916, 9.436, 20.164], [5.326, 6.713, 21.364], [0.055, 9.498, 19.918], [7.124, 4.026, 19.281], [3.605, 7.852, 21.67], [0.049, 6.61, 25.52], [3.549, 1.36, 25.526], [1.799, 4.114, 23.762], [8.818, 1.526, 21.364], [3.51, 9.318, 20.241], [8.8, 9.369, 23.76], [1.8, 1.387, 23.572], [8.801, 6.64, 23.566], [8.798, 2.647, 25.146], [0.049, 9.052, 25.578], [4.184, 5.503, 15.863], [7.045, 3.798, 25.573], [5.295, 1.386, 23.566], [7.049, 1.359, 25.517], [8.622, 6.57, 21.498], [1.972, 6.527, 21.449], [5.298, 6.637, 23.568], [7.52, 4.828, 17.379], [5.296, 2.648, 25.147], [8.798, 4.117, 23.758], [8.804, 1.389, 23.564], [0.048, 5.234, 24.051], [1.801, 6.636, 23.568], [7.048, 10.482, 24.051], [3.066, 2.646, 20.483], [3.548, 3.801, 25.579], [8.08, 4.63, 14.71], [7.047, 5.234, 24.051], [3.548, 10.483, 24.057], [0.036, 5.768, 21.868], [7.003, 7.948, 21.538], [8.821, 0.264, 19.776], [3.65, 5.353, 21.901], [3.374, 0.208, 21.861], [1.801, 9.362, 23.76], [8.8, 7.9, 25.148], [8.905, 3.011, 18.825], [3.548, 6.609, 25.523], [0.048, 1.359, 25.523], [5.296, 4.115, 23.757], [5.177, 8.157, 19.775], [7.049, 9.05, 25.577], [5.534, 5.472, 19.746], [3.279, 9.468, 18.146], [8.665, 5.438, 19.809], [9.184, 8.056, 20.234], [9.461, 3.007, 14.157], [4.71, 7.825, 12.946], [6.615, 9.954, 14.958], [6.238, 5.915, 11.879], [9.803, 1.465, 17.285], [1.18, 4.597, 16.46], [1.564, 8.207, 20.339], [2.926, 5.058, 14.48], [3.731, 4.402, 19.424], [1.032, 2.948, 18.27], [1.674, 8.786, 16.394], [7.268, 2.716, 10.31], [3.644, 7.294, 16.399], [3.035, 1.439, 17.892], [5.312, 8.924, 17.088], [3.685, 10.234, 12.417], [1.861, 5.22, 19.919], [7.406, 2.884, 20.99], [7.287, 8.861, 18.256], [8.86, 7.142, 17.933], [0.335, 6.136, 14.978], [2.81, 2.215, 12.359], [10.414, 9.034, 17.973], [1.693, 0.34, 19.764], [1.636, 6.086, 13.323], [8.903, 6.478, 14.268], [0.184, 2.999, 15.73], [7.491, 4.452, 11.29], [5.254, 1.931, 21.262], [5.389, 3.008, 19.012]]}, "structure_after_r2SCAN": {"cell_angstrom": [10.5, 10.5, 31.0], "elements": "O O O O O O O O O Si O O Si Si O Si Si Si O O O O O O O Si O O O O O Si O O O O O O O O O O Si Si Si O Si O O O Si O O O Si Si O O Si Si Si O Si O Si Si O O Si O Si Si O Hf O O Hf Hf Hf O O Hf Hf O O O O Hf O O O O Hf Hf Hf Hf Hf O O O O Hf Hf O O O Hf O Hf O O O Hf Hf O O Hf O O Hf O Hf O O O Hf Hf O O O O O O Hf O O O O O O O O O O In O O O La In O O In O La O O La La O O O O La O O O O In In O In La O", "tags": "011011101101010001010010001001110010000111001101111111010001000001001111211122121221111211221111112221122222122211212222221212211111221222121111111111111111111111111111111111", "positions_angstrom": [[2.528, 2.356, 7.959], [3.569, 4.547, 17.089], [9.393, 10.722, 10.728], [9.384, 2.866, 5.686], [0.433, 1.251, 12.59], [0.974, 6.338, 11.24], [2.343, 8.187, 13.676], [5.701, 1.542, 8.344], [0.81, 3.815, 12.63], [2.477, 8.592, 9.696], [9.777, 0.232, 5.956], [2.894, 8.067, 11.162], [1.121, 2.605, 8.733], [7.128, 4.778, 15.678], [4.651, 5.591, 5.416], [5.046, 5.304, 8.571], [5.757, 1.38, 6.731], [10.059, 9.507, 9.891], [10.267, 6.33, 7.772], [5.343, 1.709, 13.347], [6.161, 8.542, 8.074], [0.676, 4.146, 8.576], [7.407, 8.09, 13.006], [8.3, 8.687, 6.404], [2.06, 7.514, 8.557], [2.782, 2.344, 6.34], [4.881, 1.622, 10.765], [6.246, 7.569, 5.631], [6.214, 5.723, 7.539], [9.594, 8.055, 10.515], [1.196, 9.599, 9.858], [9.925, 6.538, 11.002], [2.756, 3.814, 5.652], [6.211, 10.37, 6.257], [8.804, 10.353, 13.22], [10.495, 1.789, 7.892], [9.468, 9.701, 8.41], [2.093, 6.323, 6.247], [4.251, 1.66, 6.118], [3.922, 9.179, 9.192], [1.219, 2.314, 10.318], [6.093, 8.385, 10.729], [6.706, 8.83, 6.577], [8.045, 3.649, 6.273], [3.45, 8.622, 12.587], [1.767, 0.57, 16.341], [3.29, 5.213, 6.235], [9.086, 5.934, 12.254], [8.658, 2.414, 12.39], [4.775, 6.66, 9.401], [4.267, 1.276, 12.233], [5.272, 4.008, 9.495], [5.918, 3.716, 15.468], [6.41, 6.236, 15.433], [1.117, 7.121, 7.286], [9.38, 0.94, 12.169], [1.428, 1.684, 5.692], [7.371, 4.934, 5.444], [9.78, 4.975, 8.538], [1.382, 2.455, 11.954], [6.162, 5.963, 5.933], [6.855, 2.518, 6.296], [9.676, 9.382, 6.84], [8.59, 4.231, 7.712], [10.389, 1.69, 6.26], [5.247, 8.222, 9.347], [3.717, 4.89, 7.765], [0.492, 8.458, 6.594], [7.899, 9.294, 14.043], [9.189, 5.422, 9.967], [5.787, 2.451, 9.701], [6.177, 7.454, 12.082], [3.88, 9.087, 25.289], [6.347, 1.622, 15.062], [7.525, 0.308, 21.565], [5.599, 0.132, 19.541], [2.131, 2.686, 24.858], [2.132, 7.935, 24.856], [0.344, 4.304, 19.258], [7.383, 6.646, 25.225], [8.307, 1.935, 15.408], [3.88, 5.271, 23.758], [5.632, 7.934, 24.857], [8.809, 8.423, 15.1], [0.391, 2.81, 20.865], [5.222, 0.902, 16.445], [7.336, 5.502, 21.686], [0.385, 10.522, 23.758], [0.361, 0.2, 21.583], [0.414, 5.688, 17.678], [0.379, 3.837, 25.282], [5.63, 9.402, 23.469], [2.031, 1.58, 21.136], [7.287, 9.476, 19.914], [5.655, 6.77, 21.09], [0.376, 9.568, 19.667], [7.456, 4.092, 19.048], [3.93, 7.904, 21.403], [0.382, 6.647, 25.225], [3.883, 1.397, 25.231], [2.132, 4.151, 23.467], [9.154, 1.604, 21.084], [3.844, 9.366, 19.986], [9.134, 9.406, 23.465], [2.134, 1.424, 23.277], [9.135, 6.676, 23.271], [9.131, 2.684, 24.851], [0.382, 9.089, 25.283], [4.418, 5.601, 15.632], [7.379, 3.835, 25.278], [5.628, 1.422, 23.271], [7.383, 1.396, 25.222], [8.942, 6.637, 21.217], [2.296, 6.594, 21.167], [5.631, 6.674, 23.273], [7.811, 4.874, 17.121], [5.63, 2.685, 24.852], [9.131, 4.154, 23.464], [9.137, 1.426, 23.269], [0.381, 5.27, 23.756], [2.134, 6.673, 23.273], [7.382, 10.519, 23.756], [3.395, 2.701, 20.217], [3.882, 3.838, 25.284], [8.221, 4.668, 14.447], [7.381, 5.271, 23.756], [3.882, 10.52, 23.762], [0.359, 5.802, 21.543], [7.32, 8.001, 21.29], [9.162, 0.353, 19.486], [3.987, 5.402, 21.597], [3.698, 0.258, 21.563], [2.134, 9.399, 23.465], [9.133, 7.937, 24.853], [9.243, 3.084, 18.62], [3.881, 6.646, 25.228], [0.382, 1.396, 25.228], [5.629, 4.152, 23.462], [5.505, 8.209, 19.512], [7.382, 9.087, 25.282], [5.884, 5.557, 19.467], [3.558, 9.542, 17.925], [8.986, 5.53, 19.519], [9.468, 8.161, 19.982], [9.667, 3.132, 14.088], [4.804, 7.739, 12.917], [6.695, 10.031, 14.779], [6.409, 5.883, 11.845], [10.133, 1.504, 17.113], [1.492, 4.674, 16.255], [1.878, 8.28, 20.09], [2.951, 5.129, 14.438], [4.081, 4.479, 19.21], [1.348, 3.063, 18.04], [1.983, 8.871, 16.158], [7.282, 2.754, 10.231], [3.942, 7.379, 16.204], [3.323, 1.56, 17.68], [5.602, 9.021, 16.932], [3.844, 10.2, 12.438], [2.202, 5.294, 19.65], [7.724, 2.942, 20.749], [7.618, 8.918, 17.999], [9.199, 7.236, 17.65], [0.377, 6.19, 14.827], [2.908, 2.16, 12.363], [10.713, 9.116, 17.716], [1.955, 0.446, 19.478], [1.619, 5.975, 13.144], [8.952, 6.604, 14.167], [0.483, 3.068, 15.55], [7.694, 4.334, 11.427], [5.598, 1.935, 20.966], [5.736, 3.08, 18.768]]}, "run_times": ["melt and quench of 2 cells with the learned potential PET-MAD, 64 runs (174 atoms): 2,218 to 4,965 s each on 4 vCPUs (AMD EPYC, Intel Xeon).", "r²SCAN relaxation, 128 runs (174 atoms): 149 to 1,180 s each on 16 vCPUs (AMD EPYC, Intel Xeon).", "HSE06 single point, 4 runs (174 atoms): 470 to 795 s each on 16 vCPUs (AMD EPYC, Intel Xeon)."]}